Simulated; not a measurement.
{"formula": "La5Ag2Sn", "space_group": "I4/mcm", "property": "magnetic ground state among collinear orders", "method": {"name": "r²SCAN", "program": "dft", "known_error": "On metals with no moment on V to Ni or in an f shell in our tests, it told rightly whether a magnet has a net moment or is an antiferromagnet in 4 of 7, gave moments to 7 of 18 that have no magnetic order, and made weak magnets' moments several times too large. Its competing phases and elements may have used any of our builds. Put on one zero, their energies agreed within 0.13 meV per atom in nine of ten, but about one magnetic run in fifty ended in another state."}, "notes": ["The moments are spins alone, and a site's is that within a sphere whose radius is about 0.4 of its atom's shortest bond.", "A label such as La2 counts that element's sites, in the structure's order.", "The values with spin–orbit coupling rest on a further run, with no atom moved and the spins started along c. All the others leave it out."], "caution": "Some of these results are doubtful; see the notes after them.", "values": {"magnetic_order": "ferromagnetic", "kind_of_order_is_decided_in_this_method": true, "net_moment_μB_per_formula_unit": 1.13, "magnetisation_T": 0.053, "site_moments_μB": {"La2": 0.11}, "spin_polarisation_at_fermi_level_percent": -2, "with_spin_orbit": {"net_spin_moment_μB_per_formula_unit": 0.75}, "without_it_on_the_same_k_points": {"net_spin_moment_μB_per_formula_unit": 0.75}, "list_of_orders": [{"order": "parallel spins", "energy_meV_per_magnetic_atom": 0}, {"order": "no moments", "energy_meV_per_magnetic_atom": 11.1}]}, "structure": {"cell": {"a": 8.547, "c": 13.738}, "sites": [["La", "4c", 0, 0, 0], ["La", "16l", 0.1594, 0.6594, 0.1493], ["Ag", "8h", 0.3713, 0.8713, 0], ["Sn", "4a", 0, 0, 0.25]], "relaxed_in": "r²SCAN", "starting_structure": "a calculated one from the Alexandria database"}, "ground_state": {"method": "r²SCAN", "program": "dft", "energy_above_hull_meV_per_atom": 12}, "notes_on_the_results": {"notes": ["By their coarse meshes of k-points, the list's energies can be several meV off.", "The polarisation is averaged over about 0.1 eV, and is negative since it favours the minority spin.", "DFT often gives a metal weak moments that the real one lacks, so this one's may not be real.", "This is the lowest state found from seven collinear starts. The list's distances and energies, per magnetic atom, are from rougher runs with fewer k-points, on the structure relaxed from parallel spins. With the full k-points, and relaxed only where that promised a gain, the best other state lies 11.6 meV per magnetic atom higher. The atoms that count as magnetic here are 4/5 of the La.", "Its states at the Fermi level have no value with spin–orbit coupling, since the ground state and the further runs with it and without it don't all have the same net moment, which may or may not be the coupling's doing."]}}